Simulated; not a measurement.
{"material": "P2₁/c La₂SiO₅(100) on Im-3m Fe(110)", "what": "A dielectric film's permittivity, and the inverse capacitance of its ideal interface, calculated in r²SCAN+rVV10", "check_against_measurements": "The interface capacitance from this method failed its check against measurements, so it is only an ideal, abrupt interface's and shouldn't be taken for a real device's. On six measured capacitors it did worse than guessing, being about 60 m²/F too low for two of amorphous Al₂O₃, for which sapphire stood in, and from 7 too low to 9 too high for the others. The permittivities were far better than guessing, but also missed the bars that were set beforehand: the static one through a few crystals with soft modes, and the electronic one narrowly.", "cell": {"method": "Both lattices are from r²SCAN+rVV10 in VASP, and the electrode is strained to fit the film. This is the pair's smallest fit, whose faces needn't be those that would grow. The learned potential PET-MAD, with D3's dispersion, relaxed 32 placings and chose the endings and how the two lie. The potential has no spin, so it held the electrode rigid, with stand-ins for any Fe or Co. r²SCAN+rVV10 in our DFT code then relaxed the stack to 0.01 eV/Å, within any symmetry that it nearly had, and with the electrode's last 3 Å held where that potential left it. In DFT the electrode started as a ferromagnet. It wasn't searched for unstable modes, and nothing tests whether the two would react.", "film": {"bulk_lattice_lengths_A": [9.279, 7.502, 7.012], "atoms": 96, "thickness_between_outer_atoms_A": 25.0, "plane_at_the_interface_before_relaxing": "4 O and 2 La"}, "electrode": {"bulk_lattice_lengths_A": [2.855, 2.855, 2.855], "atoms": 45, "thickness_between_outer_atoms_A": 8.4, "plane_at_the_interface_before_relaxing": "9 Fe", "strain_in_the_plane": "+1.1% and +0.3%"}, "shortest_distance_across": "2.02 Å, from the electrode's Fe to the film's O"}, "definitions": "The permittivity is along the film's normal. For a film of thickness t, 1/C per area is t/(ε ε₀) plus this one interface's inverse capacitance, and a capacitor's other interface adds its own. t counts from where the film would begin if all its atoms had the density of its middle, and each Å by which that plane is moved into the film adds 11.29/ε m²/F. A negative value only means that the film acts thinner than t. The added oxide thickness is the same quantity in Å of SiO₂. The electrode's imperfect screening is included. A small part of that, the Fermi level's rise within its bands, was worked out from its levels outside the program. Here t counts from 1.08 Å above the electrode's highest atom. Our DFT code's own output counts t from the input's dielectric_boundary, midway between the two sides, and lacks that small part, so it prints another value.", "with_relaxed_ions": {"method": "r²SCAN+rVV10, on 4×4 k-points with 0.15 eV of Gaussian smearing. A charged sheet over the film draws in 3×10¹² electrons per cm², and the values come from a straight line through the potential's change in the film. The ions relax in its field, at 0 K, with the film free along its normal and in shear but clamped in its plane. Constant forces cancel those that the first relaxation left.", "program": "Our DFT code (PAW, 500 eV)", "known_error": "The permittivity was a median of 4% from measurements at room temperature, on 39 crystals, but four of the five measured above 30 came out 18 to 110% too high. The inverse capacitance failed its check, and in trials on about 40 stacks a thicker film, a tighter relaxation or an electrode's finer k-mesh moved it by up to 0.8 m²/F, but for one that then fell into another structure.", "warnings": ["Some of these results are doubtful; see the notes after them."], "moment_of_the_cell_bohr_magnetons": 123.1, "errors_from_the_lines_bend_and_any_leak_alone": {"permittivity": 0.9, "inverse_capacitance_m2_per_F": 0.7}, "static_permittivity": 13.4, "inverse_interface_capacitance_m2_per_F": -1.1, "added_oxide_thickness_A": -0.4, "notes_on_the_results": {"warnings": ["The gate stack's results may be inaccurate because the permittivity varies by 6.5% near the middle of the film. Use a thicker film of one material."]}}, "with_frozen_ions": {"method": "r²SCAN+rVV10, on 4×4 k-points with 0.15 eV of Gaussian smearing. A charged sheet over the film draws in 3×10¹² electrons per cm², and the values come from a straight line through the potential's change in the film. The ions are frozen.", "program": "Our DFT code (PAW, 500 eV)", "known_error": "The permittivity was 5% too high on average, against 36 measured crystals. This inverse capacitance wasn't compared with measurements. A k-mesh twice as fine moved it by up to 0.3 m²/F on ten electrodes. VASP repeated it within 0.5 on five of the six stacks that had a value in both codes.", "moment_of_the_cell_bohr_magnetons": 123.1, "errors_from_the_lines_bend_and_any_leak_alone": {"permittivity": 0.008, "inverse_capacitance_m2_per_F": 0.08}, "electronic_permittivity": 3.68, "inverse_interface_capacitance_m2_per_F": -1.0, "added_oxide_thickness_A": -0.3}, "bulk_crystal": {"method": "The dielectric response of the film's bulk crystal in r²SCAN+rVV10, along the film's normal, at 0 K and in a fixed cell", "program": "our DFT code", "known_error": "Against measurements, the electronic value was 5% too high on average (41 crystals). The static one was a median of 5% off (43), but up to 60% too high where a mode is soft, and over three times too high in rutile.", "pressure_at_this_lattice_GPa": 0.1, "static_permittivity": 13.4, "electronic_permittivity": 3.68}, "structure": {"about": "As relaxed above. The first 96 atoms are the film's.", "cell_in_the_plane_A": [[7.012, 0.0], [0.0, 7.502]], "symbols": "O O La La O O Si Si O O O O O O La La La La O O O O O O Si Si O O La La O O O O La La O O Si Si O O O O O O La La La La O O O O O O Si Si O O La La O O O O La La O O Si Si O O O O O O La La La La O O O O O O Si Si O O La La O O Fe Fe Fe Fe Fe Fe Fe Fe Fe Fe Fe Fe Fe Fe Fe Fe Fe Fe Fe Fe Fe Fe Fe Fe Fe Fe Fe Fe Fe Fe Fe Fe Fe Fe Fe Fe Fe Fe Fe Fe Fe Fe Fe Fe Fe", "positions_A": "3.34 2.07 40.73; 6.84 1.69 40.73; 3.24 4.43 40.71; 6.74 6.84 40.71; 5.55 4.20 40.77; 2.04 7.07 40.77; 3.15 0.59 40.13; 6.66 3.17 40.13; 0.96 4.19 40.09; 4.47 7.08 40.09; 2.90 0.84 38.49; 6.40 2.93 38.49; 3.28 4.65 38.46; 6.78 6.62 38.46; 0.94 4.70 37.60; 4.45 6.57 37.60; 4.18 2.76 37.34; 0.67 1.01 37.33; 1.91 2.84 36.46; 5.41 0.93 36.47; 2.17 6.49 36.40; 5.68 4.78 36.40; 4.28 3.22 34.88; 0.78 0.54 34.88; 1.98 6.92 34.83; 5.49 4.35 34.83; 6.75 3.48 34.26; 3.25 0.29 34.26; 2.08 2.61 34.02; 5.58 1.16 34.02; 1.75 5.66 33.85; 5.25 5.60 33.85; 0.42 1.87 32.23; 3.93 1.90 32.23; 7.10 4.91 32.08; 3.60 6.35 32.07; 2.43 4.03 31.85; 5.94 7.23 31.86; 0.19 0.60 31.28; 3.70 3.17 31.27; 4.91 4.28 31.22; 1.40 6.99 31.23; 7.00 1.01 29.70; 3.50 2.76 29.70; 0.26 4.71 29.64; 3.77 6.56 29.64; 5.00 4.69 28.75; 1.50 6.58 28.76; 1.20 2.83 28.54; 4.71 0.94 28.53; 5.95 2.81 27.64; 2.45 0.96 27.65; 6.22 6.52 27.60; 2.70 4.75 27.60; 1.30 3.24 26.06; 4.81 0.52 26.05; 6.03 6.91 26.01; 2.52 4.35 26.03; 3.78 3.48 25.46; 0.28 0.29 25.44; 6.12 2.61 25.21; 2.61 1.17 25.22; 5.82 5.62 25.08; 2.29 5.62 25.07; 4.46 1.89 23.43; 0.96 1.90 23.40; 4.14 4.91 23.29; 0.65 6.35 23.27; 6.47 4.04 23.01; 2.98 7.24 23.07; 4.24 0.60 22.50; 0.74 3.18 22.45; 1.95 4.29 22.43; 5.46 7.00 22.48; 4.05 0.99 20.92; 0.57 2.80 20.86; 4.27 4.71 20.86; 0.84 6.55 20.85; 2.03 4.71 19.91; 5.53 6.56 20.00; 5.27 2.84 19.79; 1.80 0.92 19.71; 3.06 2.80 18.98; 6.49 0.92 18.96; 3.34 6.48 18.71; 6.66 5.02 18.54; 5.30 3.16 17.31; 1.97 0.50 17.21; 3.12 6.81 17.10; 6.58 4.20 17.12; 0.80 3.14 17.17; 4.43 7.49 16.39; 3.03 2.86 16.58; 6.66 0.98 16.62; 2.69 5.43 16.35; 6.48 5.05 15.74; 4.67 2.10 6.00; 5.84 2.93 8.00; 4.67 2.10 9.99; 5.86 2.96 11.97; 4.68 2.14 13.87; 4.67 4.60 6.00; 5.84 5.44 8.00; 4.68 4.61 10.01; 5.84 5.45 12.06; 4.65 4.60 14.01; 7.00 3.77 6.00; 1.16 4.60 8.00; 7.02 3.78 10.01; 1.17 4.62 12.08; 6.98 3.71 14.10; 2.33 2.93 6.00; 3.50 3.77 8.00; 2.34 2.94 9.99; 3.52 3.80 11.97; 2.33 2.94 13.81; 4.67 7.10 6.00; 5.84 0.43 8.00; 4.65 7.09 10.02; 5.79 0.41 12.00; 4.66 7.24 14.25; 7.00 6.27 6.00; 1.16 7.10 8.00; 7.00 6.26 10.02; 1.15 7.08 12.04; 7.03 6.27 14.09; 2.33 5.44 6.00; 3.50 6.27 8.00; 2.34 5.44 10.04; 3.49 6.28 12.13; 2.34 5.42 14.36; 7.00 1.27 6.00; 1.16 2.10 8.00; 6.99 1.26 9.99; 1.15 2.10 11.94; 6.98 1.25 13.85; 2.33 0.43 6.00; 3.50 1.27 8.00; 2.31 0.43 10.01; 3.48 1.26 11.98; 2.28 0.49 13.99"}, "run_times": ["structure search with the learned potential PET-MAD and D3 (141 atoms): 285 s on 16 vCPUs (AMD EPYC).", "r²SCAN+rVV10 relaxation of the stack in our DFT code (141 atoms): 2,154 s on 32 vCPUs (AMD EPYC).", "r²SCAN+rVV10 gating of the stack with frozen ions in our DFT code (141 atoms): 1,654 s on 60 vCPUs (Intel Xeon).", "r²SCAN+rVV10 gating of the stack with relaxed ions in our DFT code (141 atoms): 12,167 s on 60 vCPUs (Intel Xeon).", "r²SCAN+rVV10 dielectric response of the bulk crystal in our DFT code (32 atoms): 319 s on 16 vCPUs (AMD EPYC)."]}